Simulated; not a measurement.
{"conductor": "Au (fcc)", "space_group": "Fm-3m (225)", "shape": "a free-standing (111) film", "atoms_in_the_bare_cut's_repeat": "Au3", "cover_on_the_upper_face": "H", "nominal_thickness_nm_at_r²SCAN's_lattice": 0.71, "series": ["The (111) films of Au (fcc), with H on the upper face", "Covers on the 0.71 nm (111) film of Au (fcc)"], "about": "The ballistic conductance counts the channels that are open along the current, with the atoms at rest. It's the most that this perfect periodic structure could pass, with ideal contacts, and isn't a resistivity: a real line conducts far less once it's longer than a mean free path, and roughness can scatter its surface's states most.", "method": "Plane-wave PAW DFT in VASP, in r²SCAN, PBEsol, RPBE and PBEsol+SOC, at 450 eV, with the datasets H and Au, about 13 Å of vacuum and no dipole correction. The structure is r²SCAN's, and in PBEsol and RPBE it's scaled evenly to that method's own bulk volume, without being relaxed again. PBEsol+SOC adds spin–orbit coupling to PBEsol's converged potential, without further self-consistency. The self-consistent run, which gives the work function, has a Gaussian smearing of 0.06 eV, and k-points that span 96 Å or more. In its fixed potential we took the bands and their slopes at 444 k-points in r²SCAN, on a mesh that is 2 times as fine near the Fermi level. Our own script then continued each level linearly across its cell of that mesh, found the chemical potential at 300 K, and averaged the number of open channels over the electrons' energies. The bulk's values are calculated likewise, along the same direction. The nominal thickness is that of a layer that holds the conductor's atoms at the bulk's mean volume for an atom. The adsorption energy is over the bare film and half of a molecule of H2, at 0 K and with no zero-point energy, so a negative one binds. 1 fΩ m² is 10⁻¹⁵ Ω m², and one quantum is 77.5 µS.", "structure_found_by": "It's a flat cut through the crystal. It keeps r²SCAN's bulk lattice along its plane, in the shortest repeat. PBEsol relaxed all its atoms, both as cut and from a shaken start with no symmetry. The shaken one ended no lower, to within 4 meV, so r²SCAN then relaxed the other. Longer repeats and other packings weren't searched, so it needn't be the lowest form, and a real film might reconstruct or break up. One H atom in each 2 of those repeats was then set on the upper face at 6 places in turn, and the whole film was shaken and relaxed in PBEsol. Those ended up to 0.30 eV apart, and r²SCAN relaxed the lowest, in any symmetry that it nearly had and that cost it no energy. It did the same for the next that was over 0.02 eV higher, and this is the lower of the two. Other coverages, other orders and starts beneath the face weren't tried. The cover has one atom in every 2 repeats of the bare film, or 6.8 per nm². It's perfectly ordered, so it changes the bands but scatters nothing. Its atoms lie 2.9 Å apart, in rows that are 5.1 Å apart and run at 60° to [10-1] and 30° to [1-21]. r²SCAN's relaxation has 0.1 eV of smearing, and k-points that span 40 Å or more. With those it also tried a start with parallel moments and one with mixed signs. No moment of 0.1 μB stayed that lowers the cell by 3 meV, so the final runs start with no spin.", "tests": "Our sums gave free electrons' exact conductance within 1% in one, two and three dimensions, but they can miscount at a node or a small gap, usually upwards, unless the mesh there is very fine. Several metals' bulk conductances are within about 1% of those that a second code, our DFT code, gave by another method, and CoSi's and CuAl2's within 3%. A finer mesh moved most tested bulks' by at most about 1%. In seven films, of Cu, Ru, Mo, NiAl, MoP, CoSi and NbAs, a cutoff of 600 eV, 5 Å more vacuum, denser k-points or a finer mesh for the bands moved r²SCAN's conductance by at most 1.1%, its excess energy by 0.4% and its work function by 0.03 eV (0.7%). ", "lab_check": "The conductance hasn't been checked against measurements. The work functions missed our check, on 24 clean faces of ten elements, in films of 1.5 nm or more, against Derry, Kern and Worth's recommended values (as arXiv:1902.07811 quotes them). On average r²SCAN's were 0.28 eV (5.9%) off, PBEsol's 0.20 eV (4.2%) and RPBE's 0.41 eV (8.7%), mostly too low, where our mark was 5%. Their changes between faces were 38 to 43% off, against a mark of 35%, though about 89% had the right sign.", "results": {"r²SCAN": {"ballistic_conductance_along": {"[10-1]": {"in_quanta_of_2e2_over_h_per_nm_of_width": 6.22, "per_area_of_the_cross_section_per_fOhm_m2": 0.675, "the_bulk's_per_fOhm_m2": 0.902, "over_the_bulk's": 0.748, "over_the_bare_film's": 0.698, "quanta_with_the_chemical_potential_shifted_by_eV": {"-0.2": 6.17, "-0.1": 6.54, "+0.1": 6.0, "+0.2": 6.04}, "conductivity_over_the_bulk's_if_all_states_had_one_lifetime": 0.574}, "[1-21]": {"in_quanta_of_2e2_over_h_per_nm_of_width": 6.52, "per_area_of_the_cross_section_per_fOhm_m2": 0.706, "the_bulk's_per_fOhm_m2": 0.865, "over_the_bulk's": 0.816, "over_the_bare_film's": 0.786, "quanta_with_the_chemical_potential_shifted_by_eV": {"-0.2": 6.74, "-0.1": 7.2, "+0.1": 6.03, "+0.2": 5.97}, "conductivity_over_the_bulk's_if_all_states_had_one_lifetime": 0.599}}, "density_of_states_at_the_chemical_potential_per_eV_and_atom_of_the_conductor": 0.316, "the_bulk's_density_of_states": 0.27, "mean_of_the_two_faces'_work_functions_eV": 5.13, "adsorption_energy_eV_per_atom": 0.14}, "PBEsol": {"lengths_scaled_by": 0.9891, "ballistic_conductance_along": {"[10-1]": {"in_quanta_of_2e2_over_h_per_nm_of_width": 6.57, "per_area_of_the_cross_section_per_fOhm_m2": 0.72, "the_bulk's_per_fOhm_m2": 0.918, "over_the_bulk's": 0.784, "over_the_bare_film's": 0.722, "quanta_with_the_chemical_potential_shifted_by_eV": {"-0.2": 6.39, "-0.1": 6.8, "+0.1": 6.08, "+0.2": 6.08}, "conductivity_over_the_bulk's_if_all_states_had_one_lifetime": 0.586}, "[1-21]": {"in_quanta_of_2e2_over_h_per_nm_of_width": 6.84, "per_area_of_the_cross_section_per_fOhm_m2": 0.75, "the_bulk's_per_fOhm_m2": 0.883, "over_the_bulk's": 0.849, "over_the_bare_film's": 0.816, "quanta_with_the_chemical_potential_shifted_by_eV": {"-0.2": 6.81, "-0.1": 7.38, "+0.1": 5.88, "+0.2": 5.84}, "conductivity_over_the_bulk's_if_all_states_had_one_lifetime": 0.609}}, "density_of_states_at_the_chemical_potential_per_eV_and_atom_of_the_conductor": 0.349, "the_bulk's_density_of_states": 0.284, "mean_of_the_two_faces'_work_functions_eV": 5.19, "adsorption_energy_eV_per_atom": -0.03}, "RPBE": {"lengths_scaled_by": 1.0173, "ballistic_conductance_along": {"[10-1]": {"in_quanta_of_2e2_over_h_per_nm_of_width": 5.93, "per_area_of_the_cross_section_per_fOhm_m2": 0.632, "the_bulk's_per_fOhm_m2": 0.873, "over_the_bulk's": 0.724, "over_the_bare_film's": 0.679, "quanta_with_the_chemical_potential_shifted_by_eV": {"-0.2": 6.01, "-0.1": 6.37, "+0.1": 5.87, "+0.2": 5.94}, "conductivity_over_the_bulk's_if_all_states_had_one_lifetime": 0.569}, "[1-21]": {"in_quanta_of_2e2_over_h_per_nm_of_width": 6.11, "per_area_of_the_cross_section_per_fOhm_m2": 0.651, "the_bulk's_per_fOhm_m2": 0.836, "over_the_bulk's": 0.779, "over_the_bare_film's": 0.751, "quanta_with_the_chemical_potential_shifted_by_eV": {"-0.2": 6.62, "-0.1": 7.01, "+0.1": 5.89, "+0.2": 5.89}, "conductivity_over_the_bulk's_if_all_states_had_one_lifetime": 0.586}}, "density_of_states_at_the_chemical_potential_per_eV_and_atom_of_the_conductor": 0.32, "the_bulk's_density_of_states": 0.295, "mean_of_the_two_faces'_work_functions_eV": 4.97, "adsorption_energy_eV_per_atom": 0.3}, "PBEsol+SOC": {"lengths_scaled_by": 0.9891, "ballistic_conductance_along": {"[10-1]": {"in_quanta_of_2e2_over_h_per_nm_of_width": 6.6, "per_area_of_the_cross_section_per_fOhm_m2": 0.724, "the_bulk's_per_fOhm_m2": 0.917, "over_the_bulk's": 0.789, "over_the_bare_film's": 0.722, "quanta_with_the_chemical_potential_shifted_by_eV": {"-0.2": 6.36, "-0.1": 6.65, "+0.1": 6.27, "+0.2": 6.36}, "conductivity_over_the_bulk's_if_all_states_had_one_lifetime": 0.584}, "[1-21]": {"in_quanta_of_2e2_over_h_per_nm_of_width": 6.9, "per_area_of_the_cross_section_per_fOhm_m2": 0.756, "the_bulk's_per_fOhm_m2": 0.884, "over_the_bulk's": 0.855, "over_the_bare_film's": 0.821, "quanta_with_the_chemical_potential_shifted_by_eV": {"-0.2": 6.77, "-0.1": 7.06, "+0.1": 6.34, "+0.2": 6.2}, "conductivity_over_the_bulk's_if_all_states_had_one_lifetime": 0.621}}, "density_of_states_at_the_chemical_potential_per_eV_and_atom_of_the_conductor": 0.376, "the_bulk's_density_of_states": 0.3}}, "agreement_on_the_conductance_per_area": {"[10-1]": {"range_across_methods_as_percent_of_their_mean": 13, "it_is": "below the bulk's in every method"}, "[1-21]": {"range_across_methods_as_percent_of_their_mean": 15, "it_is": "below the bulk's in every method"}}, "inside_the_film": {"about": "In r²SCAN. The shares of the conductance along [10-1] weigh each state by its projections on the atoms' spheres, which favour d orbitals.", "layers": 3, "spacings_of_the_top_layers_in_the_bulk_and_here_A": [[2.383, 2.478], [2.383, 2.413]], "the_cover": {"atoms_per_nm2": 6.8, "height_over_the_conductor's_highest_atom_A": 0.64, "bonds_within_1.25_times_its_shortest_A": {"Au": [1.86, 1.86, 1.89]}, "percent_of_the_conductance": 1.6}, "percent_of_the_conductance_by_layer_from_the_top": [["Au2", 30.3], ["Au2", 32.3], ["Au2", 35.8]]}, "structure_in_r²SCAN": {"repeat_A": [[4.3776, 2.5274, 0.0], [-1.4592, 2.5274, 0.0]], "currents'_directions": {"[10-1]": [1.0, 0.0, 0.0], "[1-21]": [0.0, -1.0, 0.0]}, "atoms_A": [["Au", 2.795, 1.745, 7.524], ["Au", 1.37, 0.923, 9.964], ["Au", -0.069, 0.092, 12.284], ["Au", 4.267, 4.28, 7.507], ["Au", 2.814, 3.441, 9.892], ["Au", 1.295, 2.565, 12.528], ["H", 2.861, 1.784, 13.17]]}, "notes_on_the_results": {"doubts": ["In r²SCAN the cover is unstable to its molecules at this coverage."]}, "run_times": ["r²SCAN relaxation of a bulk crystal, in VASP, 2 runs (1 atoms): 11 to 29 s each on 16 vCPUs (AMD EPYC, Intel Xeon).", "r²SCAN bands of a bulk crystal, in VASP (1 atoms): 140 s on 16 vCPUs (AMD EPYC).", "PBEsol relaxation of a bulk crystal, in VASP, 2 runs (1 atoms): 5 to 12 s each on 16 vCPUs (AMD EPYC).", "PBEsol bands of a bulk crystal, in VASP (1 atoms): 50 s on 16 vCPUs (AMD EPYC).", "RPBE relaxation of a bulk crystal, in VASP, 2 runs (1 atoms): 8 to 11 s each on 16 vCPUs (AMD EPYC).", "RPBE bands of a bulk crystal, in VASP (1 atoms): 76 s on 16 vCPUs (Intel Xeon).", "PBEsol bands with spin–orbit coupling of a bulk crystal, in VASP (1 atoms): 169 s on 16 vCPUs (Intel Xeon).", "PBEsol relaxation of a film, in VASP, 10 runs (3 to 7 atoms): 21 to 565 s each on 16 vCPUs (AMD EPYC, Intel Xeon).", "r²SCAN relaxation of a film, in VASP, 3 runs (3 to 7 atoms): 98 to 501 s each on 16 vCPUs (AMD EPYC, Intel Xeon).", "r²SCAN single point of a film, in VASP, 7 runs (3 to 7 atoms): 82 to 242 s each on 16 vCPUs (AMD EPYC, Intel Xeon).", "r²SCAN bands of a film, in VASP, 2 runs (3 to 7 atoms): 349 to 1,433 s each on 16 vCPUs (Intel Xeon).", "r²SCAN single point of a bulk crystal, in VASP (1 atoms): 215 s on 16 vCPUs (AMD EPYC).", "PBEsol bands of a film, in VASP, 2 runs (3 to 7 atoms): 210 to 742 s each on 16 vCPUs (AMD EPYC, Intel Xeon).", "PBEsol single point of a bulk crystal, in VASP (1 atoms): 62 s on 16 vCPUs (AMD EPYC).", "RPBE bands of a film, in VASP, 2 runs (3 to 7 atoms): 126 to 911 s each on 16 vCPUs (AMD EPYC, Intel Xeon).", "RPBE single point of a bulk crystal, in VASP (1 atoms): 89 s on 16 vCPUs (AMD EPYC).", "PBEsol bands with spin–orbit coupling of a film, in VASP, 2 runs (3 to 7 atoms): 511 to 4,146 s each on 16 vCPUs (Intel Xeon).", "r²SCAN relaxation of a molecule, in VASP, 2 runs (2 atoms): 26 to 31 s each on 16 vCPUs (AMD EPYC).", "r²SCAN single point of a molecule, in VASP (2 atoms): 12 s on 16 vCPUs (AMD EPYC).", "PBEsol single point of a film, in VASP (3 atoms): 80 s on 16 vCPUs (AMD EPYC).", "PBEsol relaxation of a molecule, in VASP, 2 runs (2 atoms): 6 to 11 s each on 16 vCPUs (AMD EPYC, Intel Xeon).", "PBEsol single point of a molecule, in VASP (2 atoms): 7 s on 16 vCPUs (AMD EPYC).", "RPBE single point of a film, in VASP (3 atoms): 141 s on 16 vCPUs (Intel Xeon).", "RPBE relaxation of a molecule, in VASP, 2 runs (2 atoms): 6 to 25 s each on 16 vCPUs (AMD EPYC).", "RPBE single point of a molecule, in VASP (2 atoms): 8 s on 16 vCPUs (AMD EPYC)."]}